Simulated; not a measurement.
{"material": "Y(0001) on PtSi(011) (MnP structure)", "family": "metal films on ceramics with which they would react", "design": {"metal": "Y(0001)", "substrate": "PtSi(011)"}, "interface": "Y(0001) on PtSi(011) (MnP structure)", "metal_structure": "hcp", "model": "A clean film on a clean face, at 0 K. It is strained to a common cell with at least six of its atoms to a layer, and never to a smaller one or a multiple of that, even where the two lattices match, so it usually meets the face at many different sites. The work of adhesion is the work to part them, or twice the metal's surface energy if that is less. The contact angle follows from it by the Young–Dupré equation.", "method": "r²SCAN+rVV10 with PAW at 450 eV, in the DFT code. The learned potential PET-MAD searched for the face's reconstruction and the film's placing, and DFT relaxed the lowest that it found, with the ceramic's lower half held and the film's outer layers rigid. There is no dipole correction. Each material's crystal and surface energy, and an insulator's band edges, were calculated once beforehand, and aren't among this design's timed runs.", "check_against_measurements": {"summary": "This method failed its check. On 45 pairs that would react, changes in the work of adhesion were 1.3 J/m² from those of liquid drops, mostly read at second hand, where 0.45 was allowed and predicting none gives 0.94. Under half of the large changes had the right sign. The drops' works were divided by 0.78, for temperature. A real drop lies on the products of its reaction, while this film lies on the unreacted crystal. The angle was not scored, and the height and any barrier are unchecked.", "properties": {}}, "warnings": ["To fit the cell, the film is strained by over 7% in one direction, far more than a thick film would hold. The work to part is that strained film's, while the metal's surface energy, which sets the contact angle and caps the work of adhesion, is the unstrained one."], "caution": "Some of these results are doubtful; see the notes after them.", "work_of_adhesion_J_per_m2": 2.42, "work_to_part_J_per_m2": 3.54, "work_to_part_before_sides_relax_J_per_m2": 3.99, "work_to_part_by_PET_MAD_J_per_m2": 3.02, "given_back_as_sides_relax_J_per_m2": {"film": 0.29, "ceramic": 0.16}, "contact_angle_degrees": 0, "metal_surface_energy_J_per_m2": 1.21, "ceramic_surface_energy_mean_of_both_faces_J_per_m2": 1.5, "first_layer_above_highest_ceramic_atom_angstrom": 1.74, "first_layer_to_nearest_ceramic_atom": {"Y–Si": {"least_angstrom": 2.76, "mean_angstrom": 2.86, "film_atoms": 10, "film_atoms_near_the_least": 10, "near_means_within_angstrom": 0.35}, "Y–Pt": {"least_angstrom": 2.9, "mean_angstrom": 3.1, "film_atoms": 10, "film_atoms_near_the_least": 8, "near_means_within_angstrom": 0.35}}, "in_the_top_angstrom_of_a_cell_of_the_bare_face": "2 Si and 2 Pt", "area_angstrom2": 116.6, "film_principal_strains": [0.0823, -0.0743], "angle_as_laid_between_film_shortest_in_plane_bond_and_face_shortest_repeat_degrees": 22.4, "k_mesh": [4, 2, 1], "crystals": ["PtSi is indexed in Pnma, with a = 5.602 Å, b = 3.598 Å, c = 5.934 Å, as DFT relaxed it. It started from the Crystallography Open Database's entry 2106969, which PET-MAD relaxed first."], "structure_relaxed_by_PET_MAD": {"cell_angstrom": [[0.0, 6.94, 0.0], [-16.807, 0.0, 0.0], [0.0, 0.0, 29.525]], "elements": ["Si", "Si", "Si", "Si", "Si", "Si", "Pt", "Pt", "Pt", "Pt", "Pt", "Pt", "Pt", "Pt", "Pt", "Pt", "Pt", "Pt", "Si", "Si", "Si", "Si", "Si", "Si", "Si", "Si", "Si", "Si", "Si", "Si", "Pt", "Pt", "Pt", "Pt", "Pt", "Pt", "Pt", "Pt", "Pt", "Pt", "Pt", "Pt", "Si", "Si", "Si", "Si", "Si", "Si", "Si", "Si", "Si", "Si", "Si", "Si", "Pt", "Pt", "Pt", "Pt", "Pt", "Pt", "Pt", "Pt", "Pt", "Pt", "Pt", "Pt", "Si", "Si", "Si", "Si", "Si", "Si", "Y", "Y", "Y", "Y", "Y", "Y", "Y", "Y", "Y", "Y", "Y", "Y", "Y", "Y", "Y", "Y", "Y", "Y", "Y", "Y", "Y", "Y", "Y", "Y", "Y", "Y", "Y", "Y", "Y", "Y", "Y", "Y", "Y", "Y", "Y", "Y", "Y", "Y", "Y", "Y"], "positions_angstrom": [[-9.383, 2.981, 5.501], [-3.781, 2.981, 5.501], [-14.986, 2.981, 5.501], [-10.222, 6.449, 5.5], [-4.62, 6.449, 5.5], [-15.825, 6.449, 5.5], [-8.416, 5.042, 6.463], [-2.814, 5.042, 6.463], [-14.018, 5.042, 6.463], [-11.189, 1.569, 6.464], [-5.586, 1.569, 6.464], [-16.791, 1.569, 6.464], [-5.563, 4.416, 6.581], [-16.767, 4.416, 6.581], [-11.165, 4.416, 6.581], [-8.44, 0.948, 6.579], [-2.838, 0.948, 6.579], [-14.042, 0.948, 6.579], [-7.392, 2.991, 7.358], [-1.79, 2.991, 7.358], [-12.995, 2.991, 7.358], [-6.612, 6.46, 7.358], [-1.009, 6.46, 7.358], [-12.214, 6.46, 7.358], [-9.465, 4.65, 8.529], [-3.863, 4.65, 8.529], [-15.067, 4.65, 8.529], [-10.143, 1.18, 8.53], [-4.541, 1.18, 8.53], [-15.745, 1.18, 8.53], [-8.436, 6.689, 9.333], [-2.833, 6.689, 9.333], [-14.038, 6.689, 9.333], [-11.172, 3.218, 9.333], [-5.57, 3.218, 9.333], [-16.774, 3.218, 9.333], [-5.639, 6.108, 9.666], [-0.036, 6.121, 9.578], [-11.234, 6.099, 9.672], [-8.364, 2.636, 9.656], [-2.769, 2.628, 9.67], [-13.968, 2.648, 9.587], [-7.39, 4.701, 10.507], [-1.815, 4.707, 10.433], [-12.987, 4.688, 10.517], [-6.617, 1.232, 10.518], [-1.015, 1.22, 10.519], [-12.19, 1.235, 10.442], [-9.445, 6.414, 11.63], [-3.782, 6.456, 11.644], [-14.988, 6.336, 11.572], [-10.236, 2.98, 11.642], [-4.574, 2.96, 11.635], [-15.798, 2.868, 11.564], [-8.423, 1.548, 12.548], [-2.732, 1.551, 12.621], [-13.951, 1.472, 12.219], [-11.263, 4.994, 12.677], [-5.568, 5.024, 12.618], [-0.039, 4.946, 12.192], [-5.556, 0.97, 12.726], [0.119, 0.86, 12.701], [-11.2, 0.936, 12.681], [-8.442, 4.437, 12.703], [-2.79, 4.427, 12.672], [-14.101, 4.328, 12.702], [-7.392, 6.48, 13.534], [-1.673, 6.433, 13.524], [-13.096, 6.493, 13.535], [-6.638, 3.004, 13.547], [-0.884, 3.03, 13.5], [-12.342, 2.923, 13.568], [-4.074, 6.445, 14.977], [-4.02, 2.967, 14.989], [-6.973, 1.247, 15.76], [-6.988, 4.75, 15.756], [-9.893, 2.914, 14.947], [-14.538, 1.608, 15.079], [-10.019, 6.398, 15.043], [-13.025, 4.728, 15.7], [-17.811, 1.307, 15.696], [-16.318, 5.131, 15.047], [-2.437, 1.438, 18.498], [-2.157, 4.925, 17.991], [-5.558, 2.975, 18.398], [-5.478, 6.409, 18.392], [-9.127, 4.252, 18.244], [-12.214, 2.162, 18.05], [-8.972, 0.786, 18.368], [-12.213, 5.719, 18.605], [-15.567, 3.42, 18.19], [-15.637, -0.042, 18.213], [-3.532, 6.744, 21.183], [-3.532, 3.274, 21.183], [-6.894, 1.192, 21.183], [-6.894, 4.662, 21.183], [-10.255, 2.58, 21.183], [-13.616, 0.498, 21.183], [-10.255, 6.05, 21.183], [-13.616, 3.968, 21.183], [-16.978, 1.886, 21.183], [-16.978, 5.356, 21.183], [-2.412, 1.654, 24.025], [-2.412, 5.124, 24.025], [-5.773, 3.042, 24.025], [-5.773, 6.512, 24.025], [-9.135, 4.43, 24.025], [-12.496, 2.348, 24.025], [-9.135, 0.96, 24.025], [-12.496, 5.818, 24.025], [-15.857, 3.736, 24.025], [-15.857, 0.266, 24.025]]}, "structure_relaxed_by_DFT": {"cell_angstrom": [[0.0, 6.94, 0.0], [-16.807, 0.0, 0.0], [0.0, 0.0, 29.525]], "elements": ["Si", "Si", "Si", "Si", "Si", "Si", "Pt", "Pt", "Pt", "Pt", "Pt", "Pt", "Pt", "Pt", "Pt", "Pt", "Pt", "Pt", "Si", "Si", "Si", "Si", "Si", "Si", "Si", "Si", "Si", "Si", "Si", "Si", "Pt", "Pt", "Pt", "Pt", "Pt", "Pt", "Pt", "Pt", "Pt", "Pt", "Pt", "Pt", "Si", "Si", "Si", "Si", "Si", "Si", "Si", "Si", "Si", "Si", "Si", "Si", "Pt", "Pt", "Pt", "Pt", "Pt", "Pt", "Pt", "Pt", "Pt", "Pt", "Pt", "Pt", "Si", "Si", "Si", "Si", "Si", "Si", "Y", "Y", "Y", "Y", "Y", "Y", "Y", "Y", "Y", "Y", "Y", "Y", "Y", "Y", "Y", "Y", "Y", "Y", "Y", "Y", "Y", "Y", "Y", "Y", "Y", "Y", "Y", "Y", "Y", "Y", "Y", "Y", "Y", "Y", "Y", "Y", "Y", "Y", "Y", "Y"], "positions_angstrom": [[-9.383, 2.981, 5.501], [-3.781, 2.981, 5.501], [-14.986, 2.981, 5.501], [-10.222, 6.449, 5.5], [-4.62, 6.449, 5.5], [-15.825, 6.449, 5.5], [-8.416, 5.042, 6.463], [-2.814, 5.042, 6.463], [-14.018, 5.042, 6.463], [-11.189, 1.569, 6.464], [-5.586, 1.569, 6.464], [-16.791, 1.569, 6.464], [-5.563, 4.416, 6.581], [-16.767, 4.416, 6.581], [-11.165, 4.416, 6.581], [-8.44, 0.948, 6.579], [-2.838, 0.948, 6.579], [-14.042, 0.948, 6.579], [-7.392, 2.991, 7.358], [-1.79, 2.991, 7.358], [-12.995, 2.991, 7.358], [-6.612, 6.46, 7.358], [-1.009, 6.46, 7.358], [-12.214, 6.46, 7.358], [-9.465, 4.65, 8.529], [-3.863, 4.65, 8.529], [-15.067, 4.65, 8.529], [-10.143, 1.18, 8.53], [-4.541, 1.18, 8.53], [-15.745, 1.18, 8.53], [-8.436, 6.689, 9.333], [-2.833, 6.689, 9.333], [-14.038, 6.689, 9.333], [-11.172, 3.218, 9.333], [-5.57, 3.218, 9.333], [-16.774, 3.218, 9.333], [-5.643, 6.118, 9.659], [-0.042, 6.13, 9.582], [-11.233, 6.096, 9.654], [-8.361, 2.647, 9.647], [-2.77, 2.625, 9.649], [-13.962, 2.657, 9.59], [-7.386, 4.703, 10.515], [-1.821, 4.7, 10.42], [-12.985, 4.692, 10.493], [-6.616, 1.235, 10.525], [-1.018, 1.225, 10.5], [-12.181, 1.229, 10.432], [-9.438, 6.416, 11.608], [-3.794, 6.457, 11.607], [-14.988, 6.315, 11.567], [-10.233, 2.971, 11.612], [-4.585, 2.968, 11.609], [-15.812, 2.843, 11.564], [-8.413, 1.555, 12.433], [-2.751, 1.56, 12.5], [-13.94, 1.443, 12.216], [-11.255, 4.998, 12.549], [-5.579, 5.037, 12.503], [-0.053, 4.919, 12.197], [-5.552, 0.989, 12.742], [0.119, 0.83, 12.635], [-11.19, 0.953, 12.68], [-8.458, 4.436, 12.705], [-2.799, 4.446, 12.661], [-14.108, 4.291, 12.618], [-7.385, 6.499, 13.48], [-1.671, 6.463, 13.486], [-13.058, 6.428, 13.453], [-6.652, 3.031, 13.519], [-0.931, 2.978, 13.441], [-12.357, 2.951, 13.526], [-4.06, 6.452, 14.916], [-4.042, 2.969, 14.917], [-7.01, 1.268, 15.712], [-7.006, 4.801, 15.703], [-9.918, 2.9, 14.912], [-14.374, 1.451, 15.11], [-10.006, 6.384, 14.994], [-13.103, 4.738, 15.657], [-17.782, 1.323, 15.652], [-16.497, 5.028, 15.074], [-2.421, 1.448, 18.422], [-2.149, 4.912, 17.976], [-5.559, 2.967, 18.338], [-5.442, 6.412, 18.29], [-9.156, 4.286, 18.161], [-12.196, 2.265, 18.067], [-8.949, 0.805, 18.301], [-12.219, 5.834, 18.497], [-15.585, 3.392, 18.161], [-15.624, -0.075, 18.191], [-3.54, 6.778, 21.097], [-3.54, 3.308, 21.097], [-6.902, 1.226, 21.097], [-6.902, 4.696, 21.097], [-10.263, 2.614, 21.097], [-13.624, 0.532, 21.097], [-10.263, 6.084, 21.097], [-13.624, 4.002, 21.097], [-16.986, 1.92, 21.097], [-16.986, 5.39, 21.097], [-2.42, 1.689, 23.939], [-2.42, 5.159, 23.939], [-5.781, 3.077, 23.939], [-5.781, 6.547, 23.939], [-9.142, 4.465, 23.939], [-12.504, 2.383, 23.939], [-9.142, 0.995, 23.939], [-12.504, 5.853, 23.939], [-15.865, 3.771, 23.939], [-15.865, 0.301, 23.939]]}, "work_of_adhesion_is_capped": "The calculated work to part is larger than the metal's own work of cohesion, so the work of adhesion is the latter. The work to part is the interface's, and a margin of under about 0.1 J/m² doesn't settle which would break first.", "notes_on_the_results": {"warnings": ["The first layer's atoms have moved sideways against one another by 0.7 Å in rms, so that layer has turned or rearranged under the rest of the film, and the results are for that structure. In PET-MAD this placing takes 3.02 J/m² to part, against a median of 3.02 for all 16.", "By PET-MAD's energies of known phases, these two would react, by 0.79 eV an atom. This is their contact before any new phase has grown."]}, "run_times": ["search of a film's placings with PET-MAD (112 atoms): 126 s on 16 vCPUs (AMD EPYC).", "r²SCAN+rVV10 relaxation of a slab, 5 runs (40 to 112 atoms): 53 to 575 s each on 16 vCPUs (Intel Xeon)."]}